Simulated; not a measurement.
{"material": "amorphous SiO₂/largely crystalline HfO₂ with an oxide layer of 75% Ba and 25% Ti", "family": "dipole layers between amorphous silica and largely crystalline hafnia", "design": {"dopant": "Ba", "codopant": "Ti", "share": 25}, "added_cations_1e14_per_cm2": {"Ba": 5.44, "Ti": 1.81}, "method": "Learned potentials made this structure. NEP89 quenched the two films, and PET-MAD relaxed them, and then, with every mass set to 25 u, melted the middle of the stack at 5000 K, held it at 3200 K for 4.5 ps, cooled it to 1400 K in 9 ps and then to 100 K, and relaxed it. r²SCAN at 500 eV (PAW, Γ point, dipole correction) then relaxed it for up to 12 steps, towards 0.12 eV/Å. Atoms tagged 0 stayed where the potentials put them, and those tagged 2 moved as one body. The undoped stacks' and crystalline oxides' values were calculated beforehand in the DFT code, with the same PAW files. A threshold shift is the vacuum step of a blank, which is the same stack with a layer of HfO₂, less this stack's.", "check_against_measurements": "This method missed its check: for six elements, differences between mean shifts were 0.32 V off, where 0.25 was allowed and predicting no change gives 0.44. That supports a large change's direction, and not its size. The other quantities are unchecked. No measured shift was compared for Ba. Measured with Ti alone, in other stacks: about +0.25 V for 1 nm of its oxide (Maeng et al., Applied Physics Letters 96, 082905, 2010).", "limits": "There is no silicon channel, gate metal or fixed charge, and the layer was put at the interface by hand. The potentials have no explicit long-range electrostatics. PET-MAD's energies favour large dipoles more than r²SCAN's do, so it probably exaggerates differences between layers. The slab's free faces can set its gap. The melt's height is fixed by an assumed volume for each oxide, which the added thickness mostly repeats.", "note": "This is one small glass. Its step scatters from glass to glass by 0.6 to 1.2 V, depending on the layer, so only the mean of many is a prediction. A state's shares are as the DFT code divides it among the atoms, and another division would give other shares.", "zero_of_the_shifts": "The blank only adds HfO₂ to HfO₂, which should shift nothing, yet its vacuum step lies 0.26 ± 0.05 V from that of the stack with no layer, for an unknown cause. So the zero of these shifts is unsure by about that much, and those from the blank were mostly more negative than the measured ones.", "threshold_shift_of_all_cells_V": {"mean": -1.033, "standard_error": 0.081, "cells": 127, "mean_from_the_stack_with_no_layer": -0.768}, "r2SCAN": {"vacuum_step_hafnia_less_silica_eV": 0.124, "slab_gap_eV": 2.76, "highest_filled_state_shares": {"Si": 0.0, "O": 0.93, "Hf": 0.06, "Ba": 0.01, "Ti": 0.0}, "lowest_empty_state_shares": {"Si": 0.02, "O": 0.25, "Hf": 0.0, "Ba": 0.02, "Ti": 0.71}, "threshold_shift_V": -1.52, "largest_force_left_eV_per_angstrom": 0.114, "dopants": {"Ba": {"effective_coordination_number": 5.08, "oxygen_bond_angstrom": 2.665, "share_of_its_oxygens_on_Si": 0.44, "share_of_its_oxygens_on_Hf": 0.59}, "Ti": {"effective_coordination_number": 3.53, "oxygen_bond_angstrom": 1.801, "share_of_its_oxygens_on_Si": 0.43, "share_of_its_oxygens_on_Hf": 0.29}}, "Si_O_Si_bridges": 43, "oxygens_on_one_Si": 10, "O_O_bonds": 0}, "structure_from_the_learned_potentials": {"cell_angstrom": [10.5, 10.5, 29.0], "elements": "Si O O Si O O O O O O O O O O Si O O O O Si O Si O Si O O O Si O O Si O Si Si O O O O O Si O O Si Si Si Si Si O O O O O O Si Si O O O Si Si Si Si O O O O O O Si Si O O O O Hf O O Hf Hf O O Hf O O O O O Hf Hf O O Hf Hf O O Hf O O O O O Hf O O O Hf Hf Hf O O Hf O O O Hf O O O O O O O O Hf O Hf Hf Hf Hf O O O O O O O O Hf Hf Hf Hf O O O Ba Ti O O Ba O O O O O O O Ba O Ba Ba Ti Ba", "tags": "100111110011010010000000101011011001100100010100000110010011110011111001221221222221111112221121211121212221121212221122112211212111221212221111111111111111111111", "positions_angstrom": [[5.374, 5.173, 9.695], [6.033, 1.217, 6.102], [3.886, 8.082, 8.418], [4.749, 2.577, 15.738], [4.344, 4.152, 15.635], [3.346, 8.16, 11.571], [10.397, 0.533, 9.3], [6.714, 4.378, 10.208], [4.447, 2.524, 7.828], [1.002, 2.716, 5.065], [6.028, 2.225, 14.708], [8.484, 2.833, 11.703], [8.086, 0.843, 7.788], [1.496, 7.942, 9.516], [3.244, 1.565, 8.358], [6.092, 9.52, 7.634], [1.164, 10.476, 14.843], [9.304, 9.105, 7.837], [6.905, 5.936, 5.83], [1.547, 9.244, 5.669], [5.449, 5.414, 8.081], [9.769, 4.477, 8.298], [0.288, 3.91, 7.197], [2.596, 6.413, 5.792], [6.494, 0.313, 12.173], [10.462, 9.365, 5.39], [8.096, 10.004, 10.098], [6.982, 0.121, 6.804], [3.793, 5.748, 12.439], [4.018, 4.42, 10.185], [2.14, 1.703, 5.68], [9.419, 5.536, 11.742], [4.61, 7.051, 11.893], [4.805, 9.402, 8.605], [7.857, 9.764, 5.736], [8.89, 3.341, 9.105], [5.687, 7.642, 12.885], [8.753, 5.523, 7.607], [1.642, 5.239, 5.194], [3.214, 4.388, 11.661], [5.622, 3.816, 5.929], [9.032, 7.354, 5.773], [8.516, 5.862, 6.043], [9.82, 2.456, 12.639], [4.952, 2.414, 6.278], [1.028, 0.842, 10.422], [9.152, 8.893, 6.201], [4.192, 6.049, 5.772], [2.104, 0.169, 5.128], [2.278, 7.878, 5.087], [9.487, 4.816, 5.182], [2.406, 1.525, 9.808], [1.469, 9.915, 11.189], [5.515, 5.344, 6.445], [2.284, 7.912, 8.169], [5.43, 9.843, 10.065], [2.138, 6.531, 7.347], [2.01, 1.713, 7.316], [9.007, 10.398, 8.764], [1.816, 8.306, 11.035], [0.321, 5.619, 11.04], [7.756, 3.137, 10.266], [3.814, 0.082, 8.196], [1.738, 9.137, 7.272], [0.115, 5.337, 9.421], [0.423, 1.742, 11.612], [5.374, 6.624, 10.477], [6.818, 1.792, 10.013], [6.694, 0.271, 10.571], [0.465, 4.179, 5.607], [3.65, 2.209, 5.33], [3.488, 1.61, 15.425], [7.314, 10.011, 23.869], [2.066, 3.0, 23.886], [8.065, 7.927, 19.719], [2.066, 10.004, 23.874], [4.51, 6.497, 23.935], [1.475, 7.104, 18.212], [5.939, 3.0, 22.394], [9.754, 3.004, 23.932], [7.314, 3.007, 23.862], [0.694, 10.005, 22.402], [9.755, 6.507, 23.926], [4.759, 7.001, 17.304], [10.003, 7.91, 18.669], [8.756, 9.835, 19.894], [1.445, 6.363, 16.412], [2.783, 10.357, 16.486], [6.788, 4.741, 19.741], [2.066, 6.507, 23.884], [4.51, 2.995, 23.93], [0.696, 3.006, 22.411], [2.834, 4.405, 19.93], [5.536, 10.035, 20.232], [10.079, 4.755, 22.117], [4.929, 8.327, 19.049], [2.102, 8.252, 21.922], [1.006, 10.086, 20.178], [6.874, 8.345, 18.265], [0.916, 3.24, 20.294], [7.351, 8.254, 21.917], [10.009, 4.58, 19.388], [10.077, 8.256, 22.111], [1.049, 5.874, 19.91], [2.105, 4.757, 21.929], [8.609, 8.255, 23.499], [3.358, 1.247, 23.507], [5.136, 1.273, 19.077], [3.38, 2.39, 19.677], [7.352, 4.762, 21.913], [1.552, 1.411, 19.666], [4.509, 9.997, 23.933], [7.06, 1.099, 18.488], [9.755, 10.005, 23.925], [8.605, 1.255, 23.496], [7.349, 1.256, 21.911], [8.443, 3.355, 19.762], [6.044, 2.794, 20.305], [10.078, 1.258, 22.112], [4.822, 1.248, 22.111], [4.28, 10.11, 17.937], [4.701, 4.864, 19.484], [4.828, 4.751, 22.12], [3.358, 8.247, 23.508], [7.359, 10.332, 14.818], [4.663, 5.083, 17.44], [8.606, 4.755, 23.499], [10.345, 9.891, 18.367], [5.94, 10.001, 22.4], [2.658, 4.752, 18.026], [6.157, 6.791, 20.254], [1.686, 1.101, 17.738], [2.102, 1.26, 21.923], [4.826, 8.249, 22.117], [9.988, 1.4, 19.017], [7.316, 6.506, 23.878], [9.094, 1.207, 13.546], [0.696, 6.506, 22.408], [5.945, 6.501, 22.405], [3.361, 4.748, 23.513], [8.236, 1.308, 19.995], [10.091, 4.222, 17.54], [0.805, 7.217, 11.692], [5.122, 2.389, 17.309], [1.46, 3.765, 15.813], [9.864, 10.266, 14.837], [10.414, 3.406, 13.721], [8.546, 5.939, 19.696], [3.383, 0.655, 13.013], [9.653, 8.66, 14.137], [9.491, 10.444, 16.604], [6.652, 4.716, 17.758], [1.63, 4.736, 11.407], [3.13, 7.572, 19.237], [3.65, 9.267, 15.072], [3.44, 3.054, 12.455], [8.263, 7.663, 12.122], [1.491, 8.999, 17.346], [1.632, 7.682, 14.458], [5.966, 8.285, 15.548], [7.173, 1.086, 13.737], [8.162, 2.71, 16.83]]}, "structure_after_r2SCAN": {"cell_angstrom": [10.5, 10.5, 29.0], "elements": "Si O O Si O O O O O O O O O O Si O O O O Si O Si O Si O O O Si O O Si O Si Si O O O O O Si O O Si Si Si Si Si O O O O O O Si Si O O O Si Si Si Si O O O O O O Si Si O O O O Hf O O Hf Hf O O Hf O O O O O Hf Hf O O Hf Hf O O Hf O O O O O Hf O O O Hf Hf Hf O O Hf O O O Hf O O O O O O O O Hf O Hf Hf Hf Hf O O O O O O O O Hf Hf Hf Hf O O O Ba Ti O O Ba O O O O O O O Ba O Ba Ba Ti Ba", "tags": "100111110011010010000000101011011001100100010100000110010011110011111001221221222221111112221121211121212221121212221122112211212111221212221111111111111111111111", "positions_angstrom": [[5.342, 5.138, 9.691], [6.033, 1.217, 6.102], [3.886, 8.082, 8.418], [4.814, 2.374, 15.622], [4.408, 3.938, 15.48], [3.306, 8.109, 11.546], [10.411, 0.534, 9.27], [6.691, 4.354, 10.192], [4.447, 2.524, 7.828], [1.002, 2.716, 5.065], [6.107, 2.063, 14.608], [8.446, 2.764, 11.672], [8.086, 0.843, 7.788], [1.473, 7.941, 9.496], [3.244, 1.565, 8.358], [6.092, 9.52, 7.634], [1.247, 10.334, 14.659], [9.304, 9.105, 7.837], [6.905, 5.936, 5.83], [1.547, 9.244, 5.669], [5.449, 5.414, 8.081], [9.769, 4.477, 8.298], [0.288, 3.91, 7.197], [2.596, 6.413, 5.792], [6.498, 0.252, 12.122], [10.462, 9.365, 5.39], [8.1, 10.0, 10.073], [6.982, 0.121, 6.804], [3.768, 5.69, 12.415], [3.998, 4.363, 10.162], [2.14, 1.703, 5.68], [9.385, 5.453, 11.661], [4.572, 7.002, 11.878], [4.805, 9.402, 8.605], [7.857, 9.764, 5.736], [8.879, 3.34, 9.086], [5.67, 7.594, 12.841], [8.753, 5.523, 7.607], [1.642, 5.239, 5.194], [3.189, 4.323, 11.642], [5.622, 3.816, 5.929], [9.032, 7.354, 5.773], [8.516, 5.862, 6.043], [9.81, 2.435, 12.594], [4.952, 2.414, 6.278], [1.035, 0.836, 10.409], [9.152, 8.893, 6.201], [4.192, 6.049, 5.772], [2.104, 0.169, 5.128], [2.278, 7.878, 5.087], [9.487, 4.816, 5.182], [2.412, 1.513, 9.797], [1.449, 9.896, 11.163], [5.515, 5.344, 6.445], [2.284, 7.912, 8.169], [5.426, 9.83, 10.054], [2.138, 6.531, 7.347], [2.01, 1.713, 7.316], [9.018, 10.404, 8.759], [1.775, 8.281, 11.023], [0.308, 5.586, 11.014], [7.737, 3.117, 10.241], [3.814, 0.082, 8.196], [1.738, 9.137, 7.272], [0.137, 5.338, 9.383], [0.41, 1.763, 11.554], [5.313, 6.589, 10.45], [6.79, 1.774, 9.966], [6.697, 0.255, 10.534], [0.465, 4.179, 5.607], [3.65, 2.209, 5.33], [3.574, 1.39, 15.3], [7.401, 9.702, 23.674], [2.153, 2.691, 23.691], [8.156, 7.645, 19.541], [2.153, 9.696, 23.679], [4.596, 6.188, 23.74], [1.544, 6.819, 18.031], [6.025, 2.692, 22.2], [9.84, 2.695, 23.737], [7.4, 2.699, 23.667], [0.78, 9.697, 22.207], [9.842, 6.198, 23.731], [4.85, 6.761, 17.14], [10.075, 7.619, 18.461], [8.843, 9.55, 19.7], [1.538, 6.097, 16.222], [2.876, 10.11, 16.354], [6.88, 4.453, 19.55], [2.153, 6.198, 23.69], [4.596, 2.686, 23.735], [0.782, 2.698, 22.216], [2.932, 4.111, 19.755], [5.62, 9.751, 20.046], [10.166, 4.446, 21.922], [5.018, 8.028, 18.922], [2.189, 7.944, 21.728], [1.104, 9.78, 19.957], [6.963, 8.084, 18.096], [0.998, 2.956, 20.105], [7.437, 7.946, 21.722], [10.1, 4.316, 19.25], [10.164, 7.948, 21.916], [1.129, 5.618, 19.758], [2.192, 4.449, 21.734], [8.695, 7.947, 23.304], [3.445, 0.939, 23.313], [5.226, 0.996, 18.9], [3.463, 2.105, 19.492], [7.439, 4.454, 21.718], [1.627, 1.125, 19.491], [4.596, 9.689, 23.738], [7.147, 0.818, 18.281], [9.842, 9.697, 23.73], [8.692, 0.946, 23.302], [7.436, 0.947, 21.716], [8.525, 3.07, 19.516], [6.149, 2.488, 20.105], [10.164, 0.95, 21.918], [4.909, 0.94, 21.916], [4.38, 9.842, 17.744], [4.796, 4.573, 19.31], [4.914, 4.443, 21.925], [3.445, 7.938, 23.313], [7.472, 10.16, 14.656], [4.744, 4.854, 17.284], [8.692, 4.446, 23.305], [10.428, 9.608, 18.183], [6.027, 9.692, 22.205], [2.74, 4.524, 17.868], [6.226, 6.51, 20.053], [1.762, 0.84, 17.562], [2.189, 0.951, 21.728], [4.913, 7.94, 21.922], [10.074, 1.108, 18.842], [7.402, 6.198, 23.684], [9.179, 1.135, 13.479], [0.783, 6.197, 22.213], [6.031, 6.193, 22.21], [3.448, 4.44, 23.318], [8.309, 1.016, 19.803], [10.199, 4.019, 17.394], [0.763, 7.173, 11.64], [5.192, 2.178, 17.178], [1.554, 3.545, 15.658], [9.963, 10.121, 14.677], [10.34, 3.431, 13.662], [8.63, 5.661, 19.546], [3.513, 0.48, 12.92], [9.716, 8.524, 13.957], [9.575, 10.23, 16.431], [6.744, 4.481, 17.57], [1.614, 4.705, 11.374], [3.198, 7.328, 19.031], [3.726, 9.08, 14.889], [3.385, 2.978, 12.42], [8.22, 7.572, 12.111], [1.564, 8.718, 17.121], [1.684, 7.497, 14.358], [6.064, 8.192, 15.518], [7.264, 0.974, 13.656], [8.296, 2.504, 16.7]]}, "run_times": ["melt and quench of 2 cells with the learned potential PET-MAD, 64 runs (162 atoms): 2,388 to 5,431 s each on 4 vCPUs (AMD EPYC, Intel Xeon).", "r²SCAN relaxation, 127 runs (162 atoms): 102 to 823 s each on 16 vCPUs (AMD EPYC, Intel Xeon).", "HSE06 single point, 4 runs (162 atoms): 502 to 1,070 s each on 16 vCPUs (AMD EPYC, Intel Xeon)."]}